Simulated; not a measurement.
{"formula": "Na3Hg2IrO6", "space_group": "C2/m", "property": "magnetic ground state among collinear orders", "method": {"name": "r²SCAN", "program": "dft", "known_error": "On oxides and halides that come out as metals without a U in our tests, it told rightly whether a magnet has a net moment or is an antiferromagnet in 25 of 44, and gave moments to 32 of 38 that have no magnetic order. Its competing phases and elements may have used any of our builds. Put on one zero, their energies agreed within 0.13 meV per atom in nine of ten, but about one magnetic run in fifty ended in another state."}, "notes": ["The moments are spins alone, and a site's is that within a sphere whose radius is about 0.4 of its atom's shortest bond. That holds only a third to three quarters of a 4d or 5d ion's spin.", "A label such as O1 counts that element's sites, in the structure's order.", "The values with spin–orbit coupling rest on a further run, with no atom moved and the spins started along c. All the others leave it out.", "Without a U, r²SCAN can turn an insulating oxide or halide with moments into a metal.", "The magnetic orders were compared without spin–orbit coupling, which is strong on Ir, and can change which is lowest.", "r²SCAN can give a metal moments that are too large, or that the real one lacks, and can choose the wrong order."], "caution": "Some of these results are doubtful; see the notes after them.", "values": {"magnetic_order": "antiferromagnetic", "kind_of_order_is_decided_in_this_method": true, "net_moment_μB_per_formula_unit": 0.0, "site_moments_μB": {"Ir": [0.84, -0.84], "O1": [0.12, -0.12], "O2": [0.11, -0.11]}, "with_spin_orbit": {"sizes_of_spin_moments_μB": {"Ir": 0.75}}, "without_it_on_the_same_k_points": {"sizes_of_spin_moments_μB": {"Ir": 0.84}}, "list_of_orders": [{"order": "the ground state's order (spins opposed in all of the Ir–Ir pairs at 5.66 Å and none at 5.85 Å)", "energy_meV_per_magnetic_atom": -5.5}, {"order": "parallel spins", "energy_meV_per_magnetic_atom": 0}, {"order": "spins opposed in all of the Ir–Ir pairs at 5.66 Å and 1/4 at 5.85 Å", "energy_meV_per_magnetic_atom": 8.9}, {"order": "spins opposed in all of the Ir–Ir pairs at 5.66 Å and half at 5.85 Å", "energy_meV_per_magnetic_atom": 47}]}, "structure": {"cell": {"a": 6, "b": 10.042, "c": 5.662, "beta": 113.79}, "sites": [["Na", "2a", 0, 0, 0], ["Na", "4g", 0, 0.3314, 0], ["Hg", "4h", 0, 0.1686, 0.5], ["Ir", "2d", 0, 0.5, 0.5], ["O", "4i", 0.2924, 0, 0.6923], ["O", "8j", 0.2052, 0.359, 0.7266]], "relaxed_in": "r²SCAN", "starting_structure": "a calculated one, made by putting other elements into a structure from the Materials Project or the Crystallography Open Database and relaxing it with the learned potential PET-OMat"}, "ground_state": {"method": "r²SCAN", "program": "dft", "energy_above_hull_meV_per_atom": 49}, "notes_on_the_results": {"notes": ["By their coarse meshes of k-points, the list's energies can be several meV off.", "Spins are opposed in all of the Ir–Ir pairs at 5.66 Å and in none at 5.85 Å. The spins form alternating (001) layers, 5.2 Å apart.", "This is the lowest state found from eight collinear starts. The list's distances and energies, per Ir, are from rougher runs with fewer k-points, on the structure relaxed from parallel spins. With the full k-points, and relaxed only where that promised a gain, this state lies 5.8 meV per Ir below parallel spins. Relaxing this order promised next to no gain, so its structure is the one to which the parallel start relaxed. The list leaves out further states, from +54 up.", "By the formula's charges, its Ir has four 5d electrons, and in an octahedron spin–orbit coupling usually leaves such an ion with no moment (J = 0). So the real crystal may well have no moments on Ir, and no order of them. In our tests K₂OsBr₆ and Ba₂YIrO₆ kept their moments even with the coupling, though both are really non-magnetic (Warzanowski et al., doi:10.1103/PhysRevB.108.125120, 2023; and Hammerath et al., arXiv:1707.06027, 2017)."]}}